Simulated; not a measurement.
{"formula": "RbPbIrCl6", "space_group": "P-31c", "property": "orbital make-up of the electronic states", "method": {"name": "r²SCAN+rVV10, with Löwdin's projections of the states", "program": "our DFT code", "known_error": "In our tests on 61 crystals, our DFT code and VASP agreed within 0.05 eV on a centre and 1 point on a share nine times in ten, but another choice of orbitals often changes a share by 10 to 60% of itself, and typically moves a centre by 0.1 eV, or by 0.3 for an early metal's d and 0.7 for a metal's p."}, "notes": ["Our DFT code projects the states on free atoms' orbitals, made orthogonal by Löwdin's method, and our own script averages over energy, so counts and shares are approximate.", "A shell's centre is the mean energy of the middle 80% of its filled states, over all its element's atoms, and its marks are the means around their 10% and 90% points. Its count includes its share of the bonds, so a formally empty shell has one too.", "Energies are from the valence-band top, and states are counted down to −12 eV, or −17 for Rb 4p, Pb 6s, Pb 6p and Cl 3p. A shell may have gaps between its marks, so its centre is a mean and needn't be a level. Weight in a distant band can pull a mark far out, and the centre too.", "The shares of the highest filled and the lowest empty state are means over any states that are degenerate with them. Those within 0.3 eV can differ, since a flatter band nearby can outweigh that state.", "The rest of the states lies in shells that aren't named, such as most elements' outer s, or in no orbital, as between the atoms. Most metals' empty p shells aren't projected on, so their neighbours' counts and shares take in part of that weight.", "These states are calculated without spin–orbit coupling, which would split Ir 5d, Pb 6p and Rb 4p.", "The remaining notes are on the crystal's structure and ground state.", "In our tests on compounds of Rh, Ir, Pd, Pt or Au with oxygen or a halogen, the gap in r²SCAN+rVV10 was typically 30 to 50% narrower than HSE06's, which may itself be too wide.", "With spin–orbit coupling a gap in r²SCAN+rVV10 is usually too narrow, so it needn't be nearer the real one than the gap without."], "values": {"filled_shells": {"Rb 4p": {"electrons_per_atom": 6.0, "centre_eV": -10.07, "lower_mark_eV": -10.1, "upper_mark_eV": -10.0}, "Pb 6s": {"electrons_per_atom": 2.0, "centre_eV": -6.98, "lower_mark_eV": -8.3, "upper_mark_eV": -1.6}, "Pb 6p": {"electrons_per_atom": 1.2, "centre_eV": null, "lower_mark_eV": null, "upper_mark_eV": -1.7}, "Ir 5d": {"electrons_per_atom": 7.4, "centre_eV": -2.3, "lower_mark_eV": -5.1, "upper_mark_eV": -0.1}, "Cl 3p": {"electrons_per_atom": 5.4, "centre_eV": -3.16, "lower_mark_eV": -5.1, "upper_mark_eV": -1.5}}, "shares_within_0.3_eV_of_the_valence_band_top_percent": {"Ir 5d": 54, "Cl 3p": 39, "Pb 6s": 5, "the rest": 2}, "shares_within_0.3_eV_of_the_conduction_band_bottom_percent": {"Ir 5d": 48, "Cl 3p": 33, "Pb 6p": 9, "the rest": 10}, "shares_of_the_highest_filled_state_percent": {"Ir 5d": 53, "Cl 3p": 41, "Pb 6s": 5, "the rest": 1}, "shares_of_the_lowest_empty_state_percent": {"Ir 5d": 46, "Cl 3p": 27, "Pb 6p": 15, "the rest": 12}}, "structure": {"cell": {"a": 7.016, "c": 12.903}, "sites": [["Rb", "2b", 0, 0, 0], ["Pb", "2c", "1/3", "2/3", 0.25], ["Ir", "2d", "2/3", "1/3", 0.25], ["Cl", "12i", 0.0581, 0.3991, 0.6423]], "relaxed_in": "r²SCAN+rVV10", "starting_structure": "a calculated one from the Alexandria database"}, "ground_state": {"method": "r²SCAN+rVV10", "program": "our DFT code", "energy_above_hull_meV_per_atom": 75, "magnetic_order": "none"}, "notes_on_the_results": {"notes": ["Part of Pb 6p lies far down, among the s bands, which pull its lower mark down to −15.5 eV, and can pull its centre too, which comes out at −5.25 eV, so neither is given as a value.", "The highest energy at which Rb 4p holds most of the states is −10.01 eV, and the next band begins 2.05 eV above that."]}, "run_times": {"this_property": ["Our DFT code, r²SCAN+rVV10 single point with density of states (18 atoms, 48 k-points, 405-point k-mesh for the density of states): 29 s on 16 vCPUs (Intel Xeon)."]}}